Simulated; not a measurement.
{"formula": "Zr12Co6Sb", "space_group": "Im-3", "property": "magnetic ordering temperature, exchange couplings and magnons", "method": {"name": "r²SCAN linear response, with a classical Monte Carlo", "program": "The DFT code and UppASD 6.0.2"}, "notes": ["The spins are turned slightly, with all the electrons free to relax, and the energy is mapped on E = −Σ J e·e over pairs of unit vectors, so a positive J favours parallel spins.", "The Curie–Weiss temperature is much rougher than an ordering temperature, and can have the wrong sign where couplings compete.", "A coupling's neighbours are the number of such pairs that an atom of its first site has, on average.", "The values leave out spin–orbit coupling.", "The remaining notes are on the crystal's structure and ground state.", "r²SCAN puts the magnetic metals Cr, Fe and Co too low in energy beside many of their compounds, so one that has been made can seem unstable, most of all where that element is among its competing phases."], "caution": "Some of these results are doubtful; see the notes after them.", "values": {"curie_temperature_K": 13, "mean_field_temperature_K": 14, "curie_weiss_temperature_K": 14, "model_keeps_the_order": true, "magnon_bandwidth_meV": 81, "mean_spins_with_what_they_induce_μB": {"Zr": 0.13}, "chief_couplings": [{"pair": "Zr–Zr", "distance_Å": 3.34, "neighbours": 1, "J_meV": -0.23}, {"pair": "Zr–Zr", "distance_Å": 3.34, "neighbours": 4, "J_meV": -0.01}, {"pair": "Zr–Zr", "distance_Å": 3.39, "neighbours": 4, "J_meV": 0.17}, {"pair": "Zr–Zr", "distance_Å": 3.53, "neighbours": 1, "J_meV": 0.31}, {"pair": "Zr–Zr", "distance_Å": 4.79, "neighbours": 4, "J_meV": 0.24}, {"pair": "Zr–Zr", "distance_Å": 4.85, "neighbours": 1, "J_meV": 0.32}, {"pair": "Zr–Zr", "distance_Å": 5.46, "neighbours": 4, "J_meV": 0.08}, {"pair": "Zr–Zr", "distance_Å": 5.68, "neighbours": 1, "J_meV": 0.11}]}, "structure": {"cell": {"a": 9.012}, "sites": [["Zr", "24g", 0, 0.1851, 0.3043], ["Co", "12e", 0.1382, 0, 0.5], ["Sb", "2a", 0, 0, 0]], "relaxed_in": "r²SCAN", "starting_structure": "a calculated one from the Alexandria database"}, "ground_state": {"method": "r²SCAN", "program": "dft", "energy_above_hull_meV_per_atom": 135, "magnetic_order": "ferromagnetic", "kind_of_order_is_decided_in_this_method": false}, "notes_on_the_results": {"notes": ["No d or f shell in it has a moment of over 0.25 μB, so the model takes the atoms with the largest moments for its spins. Such moments needn't act as rigid spins, so its temperatures may be far off.", "In this calculation it is a metal.", "All of one atom's couplings add up to: Zr +3.72 meV. The model fades them out between 12 and 24 Å, and each sum is of the faded ones, though the chief couplings are given whole. Couplings that aren't listed change these sums markedly.", "In the model this order is stable against every small turn, so no spiral, canting or other order lies lower.", "Moments this small change their size as they turn, which the model leaves out, so the temperatures may be wrong by a factor of two or more.", "The magnons are from linear spin-wave theory without anisotropy, and the stiffness D of ħω = Dq² is 397 meV Å². That is an exchange stiffness A of 0.67 pJ/m. But the long waves depend too much on distant couplings for that to be given as a value. The higher magnons would be broadened by the electrons' spin flips. The model holds these small moments at a fixed size, so its magnons may be far off.", "The response is on a k-mesh of 256 points, with a smearing of 0.1 eV.", "A metal's distant couplings converge slowly. In our test on 142 metals of up to 16 atoms, by the force theorem, a k-mesh 1.5 times as fine, with the couplings faded out by 36 Å, changed the mean-field temperature by a median 1%. It changed those stiffnesses and magnon speeds that we would give as values by a median 3%, and one in ten by over 14%, and it reversed the order's stability against small turns in 9 of the metals.", "The remaining notes are on the crystal's structure and ground state.", "DFT often gives a metal weak moments that the real one lacks, so this one's may not be real."]}, "run_times": {"this_property": ["r²SCAN single point (19 atoms, 4×4×4 k-mesh, spin-polarised, light settings): 31 s on 4 vCPUs (Intel Xeon).", "r²SCAN single point with exchange couplings (19 atoms, 256 k-points, spin-polarised): 62 min on 16 vCPUs (Intel Xeon).", "UppASD, classical Heisenberg Monte Carlo temperature scan with the model's ground state and spin waves (12 spins and 11,520 couplings per cell, supercells of some thousands of spins): 3.5 min on 4 vCPUs (AMD EPYC).", "Together these used 17 vCPU-hours."]}}